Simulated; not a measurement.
{"formula": "K3NaV2O7", "space_group": "C2/m", "property": "electric field gradients and quadrupole couplings", "method": {"name": "r²SCAN", "program": "dft", "known_error": "In our tests on 74 crystals, 83 quadrupole couplings of various elements lay typically 10% from the measured ones, and within 25% four times in five, though small ones can be far off."}, "notes": ["The gradients are for atoms at rest. Vzz is the tensor's principal value of largest size. A coupling is the size of eQVzz/h, for the isotope's tabulated quadrupole moment Q (Stone, IAEA, INDC(NDS)-0833, 2021). A site's number counts its element's sites in the structure's order.", "The remaining notes are on the crystal's structure and ground state.", "In a chromate or an alkali metal's vanadate, the gap in r²SCAN can be too wide, as four were by 15 to 23% in our tests."], "caution": "Some of these results are doubtful; see the notes after them.", "values": {"sites": {"K1": {"Vzz_1e21_V_per_m2": -2.37, "asymmetry": 0.1, "isotope": "39K", "quadrupole_coupling_size_MHz": 3.46, "highest_NQR_line_MHz": 1.73}, "K2": {"Vzz_1e21_V_per_m2": 0.82, "asymmetry": 0.67, "isotope": "39K", "quadrupole_coupling_size_MHz": 1.19, "highest_NQR_line_MHz": 0.638}, "Na": {"Vzz_1e21_V_per_m2": 2.19, "asymmetry": 0.17, "Vzz_axis": "at 89° to its shortest bond (to O)", "isotope": "23Na", "quadrupole_coupling_size_MHz": 5.51, "highest_NQR_line_MHz": 2.77}, "V": {"Vzz_1e21_V_per_m2": 4.26, "asymmetry": 0.31, "isotope": "51V", "quadrupole_coupling_size_MHz": 5.36, "highest_NQR_line_MHz": 1.14}, "O1": {"Vzz_1e21_V_per_m2": 4.6, "asymmetry": 0.01, "isotope": "17O", "quadrupole_coupling_size_MHz": 2.85, "highest_NQR_line_MHz": 0.855}, "O2": {"Vzz_1e21_V_per_m2": -2.04, "asymmetry": 0.95, "isotope": "17O", "quadrupole_coupling_size_MHz": 1.26, "highest_NQR_line_MHz": 0.336}, "O3": {"Vzz_1e21_V_per_m2": -2.18, "asymmetry": 0.87, "isotope": "17O", "quadrupole_coupling_size_MHz": 1.35, "highest_NQR_line_MHz": 0.365}}}, "structure": {"cell": {"a": 10.193, "b": 5.915, "c": 7.033, "beta": 100.38}, "sites": [["K", "2a", 0, 0, 0], ["K", "4i", 0.3219, 0, 0.2977], ["Na", "2c", 0, 0, 0.5], ["V", "4i", 0.3696, 0, 0.7866], ["O", "2b", 0, 0.5, 0], ["O", "4i", 0.2155, 0, 0.8403], ["O", "8j", 0.1058, 0.2673, 0.3396]], "relaxed_in": "r²SCAN", "starting_structure": "a calculated one, made by putting other elements into a structure from the Materials Project or the Crystallography Open Database and relaxing it with the learned potential PET-OMat"}, "ground_state": {"method": "r²SCAN", "program": "dft", "energy_above_hull_meV_per_atom": 0, "magnetic_order": "none"}, "notes_on_the_results": {"notes": ["Where the asymmetry is near 1, Vzz's sign and axis say little."]}, "run_times": {"this_property": ["r²SCAN single point with electric field gradients (13 atoms, 192 k-points): 25 s on 4 vCPUs (Intel Xeon)."]}}